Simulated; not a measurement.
{"formula": "Hf3Ir2Au3", "space_group": "P-62m", "property": "Bader charges", "method": {"name": "r²SCAN, with Bader's analysis of the density", "program": "our DFT code", "known_error": "In our tests on over 100 crystals, our DFT code's and VASP's mean charges of an element differed by 0.01 e in the median, and by about 0.3 e at most, in perchlorates, where our DFT code's match a calculation with all the electrons."}, "notes": ["A Bader charge is not an oxidation state: in a salt it's usually smaller, and in an alloy it also counts how the atoms share the space.", "Our own script averages the atoms' charges, and gives any maximum of the density on a bond between two like atoms of a non-metal or metalloid to those atoms.", "Electrons between the atoms, as in an electride, count as an atom's unless the density has a maximum there.", "The values leave out spin–orbit coupling."], "structure": {"cell": {"a": 7.306, "c": 3.161}, "sites": [["Hf", "3f", 0.4087, 0, 0], ["Ir", "2d", "1/3", "2/3", 0.5], ["Au", "3g", 0.7725, 0, 0.5]], "relaxed_in": "r²SCAN", "starting_structure": "a calculated one from the Alexandria database"}, "values": {"mean_charges_e": {"Hf": 1.84, "Ir": -1.6, "Au": -0.78}, "mean_basin_volumes_Å3": {"Hf": 12.6, "Ir": 21.3, "Au": 21.9}}, "ground_state": {"method": "r²SCAN", "program": "our DFT code", "energy_above_hull_meV_per_atom": 19, "magnetic_order": "none"}, "run_times": {"this_property": ["Our DFT code, r²SCAN single point with Bader charges (8 atoms, 784 k-points): 42 s on 4 vCPUs (Intel Xeon)."]}}